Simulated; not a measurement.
{"formula": "YbFe6Ga6", "space_group": "Immm", "property": "magnetic ground state among collinear orders", "method": {"name": "r²SCAN", "program": "dft", "known_error": "On metals of V to Ni other than oxides and halides in our tests, it told rightly whether a magnet has a net moment or is an antiferromagnet in 82 of 96, made strong magnets' net moments 14% too large on average, and gave moments to 13 of 22 that have no magnetic order."}, "notes": ["The moments are spins alone, and a site's is that within a sphere whose radius is about 0.4 of its atom's shortest bond.", "A label such as Fe1 counts that element's sites, in the structure's order.", "The values with spin–orbit coupling rest on a further run, with no atom moved and the spins started along c. All the others leave it out.", "The polarisation is averaged over about 0.1 eV.", "Moments that are too large can reverse the polarisation's sign, as they do in iron.", "r²SCAN binds trivalent Yb too weakly, by about 0.6 eV for each Yb atom beyond its usual error, and divalent YbCl₂ by 0.4, in our tests against measurement. It also puts Yb's filled 4f levels too high, which narrows the gap of a compound of divalent Yb or closes it. r²SCAN puts the magnetic metals Cr, Fe and Co too low in energy beside many of their compounds, so one that has been made can seem unstable, most of all where that element is among its competing phases.", "In our tests r²SCAN made most magnetic metals' net moments too large, a few by over half. A weak moment can be several times too large, and even a large one may not be real."], "caution": "Some of these results are doubtful; see the notes after them.", "structure": {"cell": {"a": 4.995, "b": 8.524, "c": 8.593}, "sites": [["Yb", "2a", 0, 0, 0], ["Fe", "4h", 0, 0.2559, 0.5], ["Fe", "8k", 0.25, 0.25, 0.25], ["Ga", "4g", 0, 0.3299, 0], ["Ga", "4i", 0, 0, 0.3436], ["Ga", "4j", 0.5, 0, 0.1831]], "relaxed_in": "r²SCAN", "starting_structure": "a calculated one from the Materials Project"}, "values": {"magnetic_order": "ferromagnetic", "kind_of_order_is_decided_in_this_method": true, "net_moment_μB_per_formula_unit": 12.32, "magnetisation_T": 0.78, "site_moments_μB": {"Yb": -0.25, "Fe1": 2.36, "Fe2": 2.33, "Ga1": -0.08, "Ga2": -0.08, "Ga3": -0.09}, "spin_polarisation_at_fermi_level_percent": 30, "with_spin_orbit": {"sizes_of_spin_moments_μB": {"Yb": 0.29, "Fe": 2.34}, "net_spin_moment_μB_per_formula_unit": 12.3}, "without_it_on_the_same_k_points": {"sizes_of_spin_moments_μB": {"Yb": 0.22, "Fe": 2.34}, "net_spin_moment_μB_per_formula_unit": 12.29}, "list_of_orders": [{"order": "parallel spins", "energy_meV_per_magnetic_atom": 0}, {"order": "spins opposed in none of the Fe1–Fe2 pairs at 2.49 Å and half of the Fe1–Fe1 pairs at 4.16 Å", "energy_meV_per_magnetic_atom": 5.6}, {"order": "spins opposed in none of the Fe1–Fe2 pairs at 2.49 Å and all of the Fe1–Fe1 pairs at 4.16 Å", "energy_meV_per_magnetic_atom": 17.7}, {"order": "spins opposed in all of the Fe1–Fe2 pairs at 2.49 Å and all of the Fe1–Fe1 pairs at 4.16 Å", "energy_meV_per_magnetic_atom": 272}]}, "ground_state": {"method": "r²SCAN", "program": "dft", "energy_above_hull_meV_per_atom": 3}, "notes_on_the_results": {"notes": ["By their coarse meshes of k-points, the list's energies can be several meV off.", "The opposed moments on Yb are too small to count in the order's name, and over 0.5 μB they would make it ferrimagnetic.", "This is the lowest state found from 18 collinear starts. The list's distances and energies, per Fe, are from rougher runs with fewer k-points, on the structure relaxed from parallel spins. With the two compared states relaxed and with the full k-points, the best other state lies 4.6 meV per Fe higher. The list leaves out further states, from +107 up.", "Spin–orbit coupling takes the ground state's density of states at the Fermi level from 0.50 to 0.83 per eV per atom. So large a change may come from a sharp peak, and is then unreliable."]}}